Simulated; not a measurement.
{"material": "amorphous SiO₂", "defect": "interstitial N", "method": "These results are calculated by density functional theory, in the hybrid HSE06 unless a key names another functional. The film is modelled by 6 periodic cells, with no surface, which were chosen from 12 for a low energy, a wide gap and few dangling bonds. First the learned potential PET-MAD-S 1.6 quenched them from the melt at about 80 K/ps, with springs to keep hot anions from pairing. r²SCAN then aged each by keeping whichever of over 100 local disturbances lowered it, and r²SCAN+rVV10 relaxed it to zero stress. Plain r²SCAN then relaxed its atoms once more. Each site is a random hollow of a cell. The film only relaxes about the defect, and isn't melted or annealed with it, so an impurity that was there during growth may be bonded otherwise. The search can move the defect by a bond or more, and to another place at each charge. Our plane-wave PAW DFT code relaxed each charge at fixed volume and spin, first in r²SCAN (500 eV) from distorted starts and from the neighbouring charges' structures, and then in HSE06 (450 eV) from the best of those, at the k-point (¼, ¼, ¼), with Γ too for the band edges. Spin–orbit coupling and zero-point motion are left out. Charged cells have Kumagai and Oba's correction, and vertical levels that of Gake et al., both in our own code, with the film's dielectric constants from perturbation theory in r²SCAN, at Γ in one to three of its cells.", "known_error": "In our tests, mostly on vacancies, H and main-group guests in oxides and nitrides, a site's thermodynamic level in HSE06 moved by 0.05 eV in VASP at the same structures (root mean square), by 0.2 in a cell four times as large, and by 0.2 with 60% more starts, which moved a mean of six sites by 0.1. Most hardly moved, and a few by 1 eV or more. Those starts moved HSE06's vertical levels by 0.4 eV, and formation energies in both HSE06 and r²SCAN by 0.2, apart from two sites in Si₃N₄. Where we compared them, HSE06's gaps of such cells lay from about 1.5 eV under measured ones (SiO₂ and AlN) to about 1 over (Nb₂O₅), so whether a level near an edge is in a real film's gap isn't settled.", "check_against_measurements": "In HSE06, eleven vertical levels in amorphous oxides were 0.9 eV from measured absorption, photoemission and detrapping energies (root mean square), which misses our bar of 0.6, though an absorption also has the attraction that these leave out. The error in a change was 1.2 eV, against 2.1 for predicting none. HSE06's thermodynamic levels in two silicate glasses failed against redox potentials in melts: under 80% of pairs were in order, and changes were worse than predicting none. A melt compensates each charge and these cells don't, and the errors follow the defect's charge, by about 1 eV for each unit.", "warnings": ["Some of these results are doubtful; see the notes after them."], "definitions": "A level is the Fermi level at which two relaxed charges are equal in energy, whatever barrier lies between them. A vertical level keeps the atoms of its first charge, and has no attraction between electron and hole. Each method's edges are its own highest filled and lowest empty levels of the same cell with nothing added. They can be tail states, and they and the film's own traps can lie on the miscoordinated atoms that a fast quench leaves. U is the level at which a charge gains an electron less that at which it loses one. It is given only at sites where every carrier is on or beside the defect, so its mean needn't be the difference of the mean levels. A carrier counts as spread if under about half of it lies in a sphere of 15 atoms' volume. So small a cell can't hold a shallow, hydrogen-like state. A state with no unpaired electron is spin-restricted. Each method has its own state of each charge, which is the lowest that it found, except that one with a spread carrier has to be 0.7 eV lower to count, and one with a carrier trapped elsewhere 0.5 eV. Charges that weren't tried can be lower, as the film itself can trap further carriers. A bond is any contact within 0.45 Å of the covalent radii's sum that no third atom bridges at over 80°. Formation energies have the Fermi level at the method's own valence edge, and exchange atoms with N₂ molecules. They leave out what the glass itself gained, where undoing the defect shows a gain. An atom's spin or share is that in its Voronoi cell.", "charges_tried": ["+1", "0", "−1", "−2"], "charges_left_out_as_too_large_for_the_cell": ["−3"], "site": "6 of 6", "place_angstrom": [0.34, 5.93, 2.97], "the_host_cells_atoms_by_number_of_bonds_in_r2scan": {"O": {"2": 72}, "Si": {"4": 36}}, "structure_before_relaxing_made_from_the_r2scan_host": {"lattice_angstrom": [[11.895, -0.315, -0.535], [-0.315, 11.763, -0.245], [-0.535, -0.245, 11.568]], "positions_angstrom": {"O1": [7.01, 2.31, 7.44], "O2": [3.79, 7.68, 5.48], "O3": [6.27, 6.72, 5.61], "O4": [5.13, 6.77, 0.76], "O5": [3.93, 9.84, 2.13], "O6": [6.2, 2.15, 0.77], "O7": [4.77, 0.91, 2.58], "O8": [8.99, 0.63, 6.83], "O9": [10.83, 5.07, 5.82], "O10": [11.4, 1.51, 8.77], "O11": [4.18, 3.23, 3.4], "O12": [0.66, 2.2, 5.0], "O13": [10.05, 10.08, 6.47], "O14": [0.04, 6.63, 8.41], "O15": [2.13, 10.5, 0.28], "O16": [8.41, 5.44, 6.81], "O17": [2.08, 1.24, 6.97], "O18": [3.14, 10.77, 6.29], "O19": [2.69, 3.73, 0.5], "O20": [10.22, 3.77, 8.01], "O21": [8.09, 3.7, -0.16], "O22": [11.34, 9.87, 0.41], "O23": [8.19, 1.07, -0.55], "O24": [7.39, 6.51, 1.95], "O25": [7.14, 1.1, 5.07], "O26": [2.71, 5.65, 10.67], "O27": [1.07, 5.8, 0.58], "O28": [11.13, 7.71, 5.82], "O29": [10.66, 0.18, 4.89], "O30": [2.34, 1.82, 2.39], "O31": [4.39, 5.68, 4.0], "O32": [10.57, 6.44, 10.13], "O33": [2.72, 7.92, 7.86], "O34": [10.15, 0.17, 10.63], "O35": [3.76, 1.35, 0.21], "O36": [8.92, 3.07, 5.81], "O37": [5.31, 3.92, 5.64], "O38": [3.78, 5.61, 7.1], "O39": [8.96, 4.37, 2.26], "O40": [5.44, 11.28, 0.52], "O41": [9.53, -0.34, 1.28], "O42": [0.64, 4.11, 9.96], "O43": [2.88, 8.02, 0.55], "O44": [6.59, 4.36, 3.34], "O45": [10.07, 8.13, 8.19], "O46": [5.7, 10.63, 5.77], "O47": [10.46, 4.79, 0.2], "O48": [4.04, 7.93, 10.1], "O49": [5.84, 2.22, 9.77], "O50": [2.49, 10.02, 9.41], "O51": [0.55, 3.34, 7.46], "O52": [8.44, 6.0, 4.28], "O53": [2.68, 3.6, 5.96], "O54": [6.37, 9.0, 1.28], "O55": [4.45, 3.1, 7.88], "O56": [3.46, 1.0, 4.77], "O57": [0.42, 8.62, 10.13], "O58": [10.0, 2.28, 0.91], "O59": [5.52, 7.82, 3.32], "O60": [1.1, 1.72, 0.12], "O61": [11.25, 7.17, 1.14], "O62": [8.12, 10.59, 4.76], "O63": [6.15, 10.86, 3.13], "O64": [8.51, 7.96, 6.07], "O65": [1.36, 9.08, 2.39], "O66": [5.13, 0.51, 7.88], "O67": [4.7, 9.65, 8.07], "O68": [0.16, 11.23, 9.79], "O69": [-0.16, 0.5, 3.05], "O70": [0.94, 11.39, 4.85], "O71": [10.65, 9.41, 2.6], "O72": [1.41, 6.48, 6.14], "Si73": [6.69, 2.12, 11.11], "Si74": [2.58, 0.16, 5.86], "Si75": [11.22, 7.31, 8.96], "Si76": [-0.22, 8.99, 2.05], "Si77": [2.59, 9.38, 1.37], "Si78": [11.45, 6.03, 0.0], "Si79": [4.05, 4.07, 6.67], "Si80": [5.48, 10.26, 1.8], "Si81": [9.93, 8.48, 6.62], "Si82": [5.12, 0.99, 1.01], "Si83": [1.14, 10.05, 10.3], "Si84": [6.65, 11.24, 4.6], "Si85": [9.39, 3.79, 0.82], "Si86": [8.01, 1.81, 6.27], "Si87": [10.57, 10.74, 1.59], "Si88": [7.88, 6.53, 5.71], "Si89": [9.61, 0.86, 0.18], "Si90": [4.62, 10.83, 6.95], "Si91": [1.51, 4.69, 11.2], "Si92": [9.32, 11.23, 5.64], "Si93": [5.01, 7.03, 4.63], "Si94": [6.11, 7.49, 1.82], "Si95": [2.91, 6.91, 6.63], "Si96": [7.85, 5.31, 2.94], "Si97": [2.47, 2.16, 0.8], "Si98": [-0.25, 3.35, 8.85], "Si99": [0.13, 0.71, 4.62], "Si100": [1.46, 2.62, 6.36], "Si101": [9.59, 4.33, 6.61], "Si102": [5.17, 4.27, 4.07], "Si103": [5.61, 2.02, 8.21], "Si104": [-0.3, 0.79, 10.53], "Si105": [3.52, 8.88, 8.88], "Si106": [3.64, 1.73, 3.36], "Si107": [3.45, 6.96, 11.27], "Si108": [-0.07, 6.61, 6.78], "N109": [0.34, 5.93, 2.97]}}, "gap_in_hse06_ev": 7.48, "gap_in_r2scan_ev": 6.37, "levels": [{"charges": "+1/0", "above_valence_edge_in_hse06_ev": 2.13, "below_conduction_edge_in_hse06_ev": 5.36, "above_valence_edge_in_r2scan_ev": 1.22}, {"charges": "0/−1", "above_valence_edge_in_hse06_ev": 5.0, "below_conduction_edge_in_hse06_ev": 2.48, "above_valence_edge_in_r2scan_ev": 3.97}, {"charges": "−1/−2", "above_valence_edge_in_hse06_ev": 5.78, "below_conduction_edge_in_hse06_ev": 1.7, "above_valence_edge_in_r2scan_ev": 4.74}], "vertical_levels": [{"from_charge": "+1", "to_charge": "0", "above_valence_edge_in_hse06_ev": 3.83, "below_conduction_edge_in_hse06_ev": 3.65}, {"from_charge": "0", "to_charge": "+1", "above_valence_edge_in_hse06_ev": 0.43, "below_conduction_edge_in_hse06_ev": 7.05}, {"from_charge": "0", "to_charge": "−1", "above_valence_edge_in_hse06_ev": 7.11, "below_conduction_edge_in_hse06_ev": 0.37}, {"from_charge": "−1", "to_charge": "0", "above_valence_edge_in_hse06_ev": 2.61, "below_conduction_edge_in_hse06_ev": 4.88}], "u_by_charge_in_hse06_ev": {"0": 2.87, "−1": 0.78}, "states_in_hse06": [{"charge": "+1", "unpaired_electrons": 0, "carriers": "on or beside the defect", "lowest_of_the_charges_tried_at_fermi_levels": "below 2.13 eV", "formation_energy_in_hse06_ev": 2.04, "formation_energy_in_r2scan_ev": 2.92, "correction_included_in_hse06_ev": 0.52, "bonds_of_the_added_N": "O at 1.19, Si at 1.91, Si at 1.92 Å", "new_bonds_between_anions": ["O65–N109 at 1.19 Å"], "unpaired_electrons_tried_in_either_method": [0, 2], "starts": {"HSE06": 1, "r²SCAN": 22}, "largest_force_ev_per_angstrom": 0.029, "relaxed_positions_of_atoms_that_moved_over_0.15_angstrom": {"O29": [10.74, 0.12, 5.01], "O65": [1.67, 8.9, 3.67], "O71": [10.43, 9.33, 2.59], "Si76": [-0.49, 8.88, 2.05], "Si77": [2.72, 9.43, 1.24], "N109": [1.35, 9.04, 2.53]}}, {"charge": "0", "unpaired_electrons": 1, "carriers": "on or beside the defect", "lowest_of_the_charges_tried_at_fermi_levels": "above 2.13 eV and below 5.00 eV", "formation_energy_in_hse06_ev": 4.16, "formation_energy_in_r2scan_ev": 4.14, "bonds_of_the_added_N": "O at 1.30, Si at 1.75, Si at 1.76 Å", "new_bonds_between_anions": ["O65–N109 at 1.30 Å"], "atoms_with_most_spin": [{"atom": "O65", "spin": 0.62, "from_the_added_atom_angstrom": 1.3, "bonds": "N at 1.30 Å"}, {"atom": "N109", "spin": 0.32}], "other_minima": [{"uncorrected_energy_over_this_in_hse06_ev": 0.76, "unpaired_electrons": 3}], "unpaired_electrons_tried_in_either_method": [1, 3], "starts": {"HSE06": 2, "r²SCAN": 36}, "largest_force_ev_per_angstrom": 0.018, "relaxed_positions_of_atoms_that_moved_over_0.15_angstrom": {"O65": [1.72, 8.15, 3.41], "O71": [10.49, 9.37, 2.6], "Si76": [-0.37, 8.92, 2.08], "N109": [1.35, 8.95, 2.46]}}, {"charge": "−1", "unpaired_electrons": 0, "carriers": "on or beside the defect", "lowest_of_the_charges_tried_at_fermi_levels": "above 5.00 eV and below 5.78 eV", "formation_energy_in_hse06_ev": 9.16, "formation_energy_in_r2scan_ev": 8.11, "correction_included_in_hse06_ev": 0.36, "bonds_of_the_added_N": "O at 1.54, Si at 1.69, Si at 1.75 Å", "new_bonds_between_anions": ["O65–N109 at 1.54 Å"], "other_minima": [{"uncorrected_energy_over_this_in_hse06_ev": 1.01, "unpaired_electrons": 2}], "unpaired_electrons_tried_in_either_method": [0, 2], "starts": {"HSE06": 2, "r²SCAN": 36}, "largest_force_ev_per_angstrom": 0.027, "relaxed_positions_of_atoms_that_moved_over_0.15_angstrom": {"O5": [4.13, 9.68, 1.98], "O29": [10.54, 0.27, 4.99], "O54": [6.59, 8.99, 1.33], "O56": [3.32, 0.93, 4.74], "O65": [1.8, 10.29, 2.8], "O69": [-0.25, 0.5, 3.18], "O70": [0.76, 11.39, 5.09], "Si77": [2.56, 9.47, 1.51], "Si99": [0.03, 0.72, 4.74], "N109": [1.35, 8.83, 2.59]}}, {"charge": "−2", "unpaired_electrons": 1, "carriers": "on or beside the defect", "lowest_of_the_charges_tried_at_fermi_levels": "above 5.78 eV", "formation_energy_in_hse06_ev": 14.95, "formation_energy_in_r2scan_ev": 12.85, "correction_included_in_hse06_ev": 1.37, "bonds_of_the_added_N": "Si at 1.73, Si at 1.73 Å", "atoms_with_most_spin": [{"atom": "N109", "spin": 0.88}], "unpaired_electrons_tried_in_either_method": [1], "starts": {"HSE06": 1, "r²SCAN": 25}, "largest_force_ev_per_angstrom": 0.017, "relaxed_positions_of_atoms_that_moved_over_0.15_angstrom": {"O6": [6.0, 2.18, 0.71], "O8": [8.86, 0.63, 6.94], "O9": [10.79, 5.14, 6.0], "O10": [11.52, 1.4, 8.87], "O11": [4.34, 3.16, 3.33], "O13": [9.73, 10.02, 6.86], "O14": [-0.06, 6.69, 8.63], "O15": [2.3, 10.42, 0.13], "O16": [8.32, 5.32, 6.89], "O19": [3.0, 3.69, 0.36], "O20": [10.23, 3.67, 8.12], "O21": [7.96, 3.77, -0.03], "O22": [11.65, 11.39, -0.01], "O23": [7.94, 1.15, -0.62], "O27": [1.2, 5.5, 0.64], "O28": [10.96, 7.78, 6.1], "O29": [10.83, -0.01, 5.33], "O32": [10.72, 6.04, 10.17], "O34": [9.87, 0.59, 10.38], "O35": [3.65, 1.2, 0.18], "O41": [9.46, -0.38, 1.0], "O42": [0.8, 4.06, 9.87], "O45": [9.95, 8.07, 8.56], "O47": [10.54, 4.42, 0.19], "O49": [5.78, 2.49, 9.74], "O50": [2.66, 10.19, 9.31], "O57": [0.72, 8.67, 9.69], "O58": [9.66, 2.17, 1.06], "O60": [1.06, 2.06, 0.1], "O61": [11.57, 8.56, -0.66], "O64": [8.36, 7.87, 6.4], "O65": [1.29, 9.05, 2.11], "O69": [-0.54, 0.45, 3.29], "O71": [10.7, 9.47, 1.64], "O72": [1.29, 6.62, 6.28], "Si73": [6.53, 2.24, 11.12], "Si75": [11.24, 7.43, 9.39], "Si76": [-0.2, 8.72, 1.46], "Si78": [11.55, 5.67, 0.03], "Si81": [9.78, 8.42, 7.01], "Si83": [1.24, 10.11, 10.15], "Si87": [10.68, 11.02, 1.19], "Si88": [7.83, 6.47, 5.84], "Si89": [9.4, 0.91, 0.04], "Si91": [1.66, 4.59, 11.12], "Si92": [9.26, 11.18, 5.88], "Si98": [-0.23, 3.2, 8.93], "Si99": [0.04, 0.6, 4.75], "Si101": [9.61, 4.3, 6.75], "Si104": [-0.37, 0.7, 10.85], "Si108": [-0.17, 6.7, 7.05], "N109": [-0.6, 7.1, 1.87]}}], "notes_on_the_results": {"warnings": ["HSE06 often shares a hole between two O in silica, as at five of our six sites of Al there, where spin resonance finds it on one."]}}